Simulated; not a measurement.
{"formula": "ZnCr2O4", "space_group": "Fd-3m", "property": "relaxed structure and ground state", "method": {"name": "PBEsol", "program": "dft", "in_general": "The crystal is relaxed with density functional theory in a plane-wave PAW code, using PBEsol, a GGA functional, with spin. DFT starts from a learned potential's guess (PET-MAD or PET-OMat) where that lies near the starting structure, and from the starting structure too where the guess goes far. A few collinear magnetic orders are tried wherever a moment survives, and the relaxation keeps the starting symmetry unless such an order lowers it. All this is at 0 K, for perfectly ordered crystals, without zero-point energy, spin–orbit coupling, a Hubbard U or long-range dispersion forces."}, "values": {"volume_Å3_per_atom": 10.08, "density_g_per_cm3": 5.49, "formation_energy_eV_per_atom": -1.897, "band_gap_eV": 1.51, "least_direct_gap_eV": 1.51, "magnetic_order": "antiferromagnetic", "net_spin_moment_μB_per_formula_unit": 0.0, "largest_atomic_spin_moment_μB": 2.28}, "structure": {"origin_choice": 2, "cell": {"a": 8.265}, "sites": [["Zn", "8a", 0.125, 0.125, 0.125], ["Cr", "16d", 0.5, 0.5, 0.5], ["O", "32e", 0.2612, 0.2612, 0.2612]], "relaxed_in": "PBEsol", "starting_structure": "a measured one from the Crystallography Open Database", "before_relaxation": {"space_group": "Fd-3m", "origin_choice": 2, "cell": {"a": 8.329}, "sites": [["Zn", "8a", 0.125, 0.125, 0.125], ["Cr", "16d", 0.5, 0.5, 0.5], ["O", "32e", 0.2666, 0.2666, 0.2666]]}}, "measured": ["Measured at 298 K: a = 8.329 Å (Levy, American Mineralogist, 2005; COD 9003703). The relaxed volume is 2.3% smaller. In the measured cell, the relaxed fractional coordinates put every atom within 0.08 Å of its measured place."], "notes_on_the_results": {"notes": ["Relaxed ZnCr₂O₄: space group Fd-3m, 14 atoms in the primitive cell, 10.08 Å³ per atom, 5.49 g/cm³", "Neighbours: Zn has 4 O at 1.95 Å [ZnO₄ tetrahedron]. Cr has 6 O at 1.98 Å [CrO₆ octahedron, angles 85 to 95°]. O has 1 Zn at 1.95 Å and 3 Cr at 1.98 Å. The shortest Cr–Cr distance is 2.92 Å, Zn–Cr 3.43 Å and Zn–Zn 3.58 Å.", "Formation energy: −1.897 eV per atom, from hcp Zn (space group P6_3/mmc), bcc Cr (space group Im-3m) and O₂ molecules.", "Magnetism: antiferromagnetic, with no net moment. Spins are opposed in 2/3 of the Cr–Cr pairs at 2.92 Å. The spins form (210) layers 0.9 Å apart, two up and two down. The moments within atomic spheres, whose radii are about 0.4 of each atom's shortest bond and so grow with it, are Cr ±2.28 μB.", "This is the lowest state found from six collinear starts. On the structure relaxed from parallel spins, rougher runs with fewer k-points give the states these energies in meV per Cr, by the share of Cr–Cr pairs that are opposed: this order (2/3 at 2.93 Å and 1/3 at 5.08 Å), −73; 2/3 at 2.93 Å and 2/3 at 5.08 Å, −67; half at 2.93 Å and half at 5.08 Å, −52; 1/3 at 2.93 Å and 2/3 at 5.08 Å, −40; parallel, 0. With each relaxed and with the full k-points, this state lies 85 meV per Cr below parallel spins. The list leaves out the state without moments, which lies at +1126.", "This order strains the crystal by up to 0.5% and shifts atoms by up to 0.02 Å, which is averaged out in the structure above.", "Band gap (PBEsol): 1.51 eV, direct. That is in the zone of the magnetic cell, which is twice as large as the crystal's primitive cell and folds its bands."]}, "run_times": {"this_calculation": ["PBEsol single point, 12 runs: from 1 s (14 atoms, 5×5×5 k-mesh, light settings) to 87 s (28 atoms, 150 k-points, spin-polarised) on 4 vCPUs (Intel Xeon), summing to 4.7 min.", "PBEsol relaxation (14 atoms, 5×5×5 k-mesh, spin-polarised, 5 steps): 47 s on 4 vCPUs (Intel Xeon).", "PBEsol relaxation, 2 runs (28 atoms, 36 k-points, spin-polarised): 91 s (5 steps) and 96 s (6 steps) on 16 vCPUs (Intel Xeon).", "PBEsol single point with band energies, 3 runs (28 atoms, 150 k-points, spin-polarised): from 65 s (bands at 66 k-points) to 1.9 min (bands at 19 k-points) on 16 vCPUs (Intel Xeon), summing to 4.5 min.", "Together these used 2.4 vCPU-hours."]}}